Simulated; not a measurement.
{"formula": "PtAl2", "space_group": "Pnma", "property": "optical response and colour of a metal", "method": {"name": "r²SCAN", "program": "dft", "known_error": "In our tests on 21 metals, its reflectance near 633 nm missed the measured one by 4 percentage points in the median, but by 19 to 28 in copper, TiN and AuAl₂, and in an earlier test by 38 in VN."}, "notes": ["The spectrum is that of independent particles, without local fields or spin–orbit coupling. The free electrons' damping isn't calculated, but taken as 0.1 eV. The transitions between bands are smeared by 0.1 eV, and their lifetimes, which would smooth peaks and dips, are left out.", "A reflectance is a flat surface's at normal incidence, and the colour is that of its mirror reflection in daylight. They and ε are means over polarisations. The film is free-standing and has that mean ε, and the sunlight is AM1.5G. The sphere is far smaller than the wavelength, and a value for a range is a mean over photon energy. The dip is the lowest clear local minimum from 390 to 750 nm, and its place is only rough.", "The lowest plasmon is taken as the first energy at which ε₁ rises through zero with an ε₂ under 2, or under 5 if that zero is sharp. The strongest peak of energy loss can lie far higher. Over 8 eV ε₁ often grazes zero, so the plasmon can be many eV wide, and another zero could have counted. Its energy hasn't been tested against measurement."], "values": {"unscreened_plasma_energy_of_free_electrons_eV": 5.69, "least_unscreened_plasma_energy_over_polarisations_eV": 5.44, "polarisation_of_plasmon_and_onset": "along b", "lowest_plasmon_eV": 19.01, "interband_onset_eV": null, "reflectance_percent": {"450 nm": 47, "550 nm": 46, "633 nm": 48, "650 nm": 48}, "permittivity_at_633_nm": {"ε1": -0.75, "ε2": 15}, "dip_in_reflectance": {"wavelength_nm": 530, "reflectance_percent": 46}, "interband_ε2": {"0.5 eV": 66, "0.75 eV": 35, "1 eV": 20, "1.25 eV": 17, "1.5 eV": 14, "2 eV": 14, "3 eV": 13, "5 eV": 9.0}, "plasmonic_quality_−ε1/ε2_at_633_nm": 0.05, "colour_CIELAB": {"L*": 74, "a*": 1, "b*": -1, "C*": 1}, "sunlight_absorbed_by_an_opaque_piece_percent": 40, "daylight_through_a_10_nm_film_percent": 31, "width_of_hyperbolic_range_eV": 0.0, "absorption_of_a_small_sphere_in_water_um2_per_um3": {"400 to 700 nm": 15, "700 to 1350 nm": 7.8}, "mean_interband_ε2_from_800_to_2500_nm": 27}, "structure": {"cell": {"a": 5.895, "b": 3.958, "c": 7.938}, "sites": [["Pt", "4c", 0.2471, 0.25, 0.1482], ["Al", "4c", 0.3454, 0.25, 0.4589], ["Al", "4c", 0.4433, 0.25, 0.8382]], "relaxed_in": "r²SCAN", "starting_structure": "a calculated one from the Open Quantum Materials Database"}, "ground_state": {"method": "r²SCAN", "program": "dft", "energy_above_hull_meV_per_atom": 102, "magnetic_order": "none"}, "notes_on_the_results": {"notes": ["The free electrons' plasma energy is 5.69 eV (5.4 along a, 6.1 along b and 5.5 along c). The plasmon is given for light polarised along b, where the crystal conducts best. That polarisation's ε₁ first rises through zero at 2.17 eV, but with an ε₂ of 10 that is too damped to count as a plasmon. The lowest zero that is sharp, or has little loss, is the plasmon at 19.01 eV.", "For light polarised along b, the ε₂ of the transitions between bands is already over 1 at 0.3 eV, the lowest energy that is looked at, so no onset is given. A clear window, in which it stays under 1 just above the plasmon, is looked for only where the plasmon lies under 5 eV.", "At 633 nm, by axis, ε is −6.6 + 26i along a, −2.8 + 10i along b and 7.2 + 7.4i along c. Depending on the polarisation, it reflects 63% along a, 49% along b and 31% along c, a contrast of 32 points.", "The absorption of a small sphere of it in water has no strong, clear peak between 0.5 and 5 eV, but rises to 60 μm² per μm³ by 5 eV. The sphere's plasmon needs ε₁ near −3.5 and a small ε₂.", "From 1.61 eV to 4.01 eV, ε₁ is negative for one polarisation and positive for another. But to count as hyperbolic it has to be larger in size than ε₂ in both, and no such range is 0.05 eV wide. Within that stretch it comes nearest at 3.00 eV, where ε is −7.2 + 12i along a, 3.1 + 12i along b and 11 + 15i along c.", "The remaining notes are on the crystal's structure and ground state.", "The crystal lies 102 meV per atom above another structure of this formula, a measured one (COD 9009032) in space group Fm-3m."]}, "run_times": {"this_property": ["r²SCAN single point with independent-particle optics (12 atoms, 320 k-points, 160-point k-mesh for the optics, 127 bands, k·p interpolation between the k-points): 4.2 min on 4 vCPUs (Intel Xeon)."]}}